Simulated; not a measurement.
{"formula": "CaGe2O5", "space_group": "C2/c", "property": "point defect", "of": {"defect": "interstitial O"}, "method": {"name": "r²SCAN supercell at one k-point, searched from several starting structures in PBEsol, corrected for its size, and set against HSE06's band edges", "program": "VASP 6.6.1, with our DFT code for the band edges and the permittivity, and pydefect 0.10.1 for the correction"}, "notes": ["Charges from +2 to −2 were calculated, in a supercell of 80 atoms whose images lie 9.8 Å apart. There, at one mean-value k-point, away from Γ, VASP relaxed 18 defect structures with PBEsol, and then, with r²SCAN, the best at each charge that the defect held. A relaxation stops, often at its first step in the second functional, once it is predicted to gain under 4 meV more in the first or 8 meV in the second, and that gain is counted. One that runs out of steps may have up to 50 meV left. The size correction (after Kumagai and Oba) uses a static permittivity of 10.7 to 12.2 by axis.", "Each charge's spin was chosen at a k-point that splits degenerate levels, and in PBEsol unless another came close there, so a higher one may be the true one. Only its likeliest places were calculated, so a lower one may have been missed. Only the nearest neighbours are listed, so longer bonds may be left out.", "The remaining notes are on the crystal's structure and ground state.", "A measured crystal that otherwise matches it is reported with a distortion to a lower symmetry, which the calculated one lacks.", "The gap in r²SCAN is typically 20 to 30% too narrow, by our tests."], "caution": "Some of these results are doubtful; see the notes after them.", "values": {"stable_charges": null, "transition_levels": null, "formation_energy_with_fermi_level_at_valence_band_top_eV": null, "formation_energy_with_fermi_level_in_mid_gap_eV": null}, "structure": {"cell": {"a": 6.558, "b": 8.786, "c": 6.887, "beta": 113.21}, "sites": [["Ca", "4e", 0, 0.3291, 0.25], ["Ge", "4a", 0, 0, 0], ["Ge", "4e", 0, 0.685, 0.25], ["O", "4e", 0, 0.0689, 0.25], ["O", "8f", 0.1055, 0.202, 0.6017], ["O", "8f", 0.1934, 0.44, 0.9267]], "relaxed_in": "r²SCAN", "starting_structure": "a calculated one from the Materials Project"}, "ground_state": {"method": "r²SCAN", "program": "our DFT code", "energy_above_hull_meV_per_atom": 0, "magnetic_order": "none"}, "notes_on_the_results": {"notes": ["The band edges are HSE06's, by our DFT code, 4.6 eV apart. Aligned by the mean electrostatic potential, HSE06's valence-band top lies 0.84 eV below r²SCAN's, and its conduction-band bottom 0.33 eV above r²SCAN's, whose gap is 3.46 eV with the supercell's settings. Unless it is said below, a deep level stays put while those edges move, so its depth changes by that edge's shift.", "The defect's levels aren't settled, since at a charge of +2 a run didn't finish or didn't settle.", "The study goes on without counting those runs of the defect, so none of the numbers below is settled. As the Fermi level rises through the gap, the defect's charge goes from +2 to +1, then 0, then −2. (+2/+1) lies 0.80 eV above the valence-band top and 3.83 eV below the conduction-band bottom. (+1/0) lies 1.18 eV above the valence-band top and 3.45 eV below the conduction-band bottom. (0/−2) lies 2.60 eV above the valence-band top and 2.02 eV below the conduction-band bottom. It takes more than one electron at once, but there the charge −1 lies 0.08 eV higher, so near that a negative U isn't shown.", "At a charge of −2, it has 2 Ge at 1.83 to 1.89 Å and 1 Ca at 2.18 Å, and one O atom has moved 0.9 Å away from it. At a charge of 0, it has 1 O at 1.48 Å. At a charge of +1, with one unpaired electron and 60% of the atoms' spin on one O, it has 1 O at 1.37 Å. At a charge of +2, with two unpaired electrons and 74% of the atoms' spin on two O, it has 1 O at 1.27 Å, and one Ge atom has moved 0.9 Å away from it.", "Formation energy, not settled: 3.06 eV with the Fermi level in mid-gap (1.09 eV at the valence-band top and −0.98 eV at the conduction-band bottom), under the conditions of growth that favour the defect most, with a chemical potential, counted from the element at 0 K, of −1.10 eV for O, in equilibrium with O₂ gas at 1000 K and 1 bar. Under the conditions that favour it least, it costs 1.69 eV more. Where the energy is below zero, the defect would form until it had moved the Fermi level.", "At a charge of −2 the defect can capture a hole from the valence-band top, which frees 2.52 eV. Its luminescence isn't settled, since its levels aren't, so these numbers are only for information. The atoms then move, by 2.4 amu^½ Å in mass-weighted distance, and give 1.20 eV to phonons, so the emission peaks at 1.32 eV. Of that relaxation, 0.38 eV is the correction for the cell's size, mostly for the ions' polarisation beyond it. The motion and its forces are only those within the cell. By the forces that set off that motion, the phonons' mean energy is 41 meV, and so the Huang–Rhys factor is 29. That makes the band 0.52 eV wide at half its height in the cold, and 0.64 eV at 300 K. The two states' parabolas cross 0.36 eV up, which is the classical barrier to capture without light. Any error in HSE06's gap passes into these energies. This capture is at the level (−1/−2), 2.52 eV above the valence-band top and 2.11 eV below the conduction-band bottom. That isn't among the levels above, since the state at a charge of −1 misses being stable by 0.08 eV where it comes nearest. In that state, with one unpaired electron and 89% of the atoms' spin on two O, it has 2 Ge at 1.86 to 2.07 Å, 1 O at 2.06 Å and 1 Ca at 2.26 Å, and one O atom has moved 0.7 Å away from it.", "At a charge of +2 at least one starting structure didn't settle, or rearranged the whole cell, and is left out.", "Another form of this crystal is 2 meV per atom lower, so this one may be unstable to a distortion that this supercell can't hold."], "on_the_method": {"known_error": "This sort of defect wasn't checked systematically, but donors' levels deeper than 0.1 eV were 0.4 eV from measured ones on average, and anion vacancies' 0.6 eV; formation energies were 0.5 eV off for Schottky and Frenkel pairs, nearly all in halides, and a like calculation of neutral oxygen vacancies was 0.8 eV off."}}, "run_times": {"this_property": ["Our DFT code, r²SCAN single point (16 atoms, 48 k-points): 11 s on 4 vCPUs (Intel Xeon).", "Our DFT code, HSE06 single point with band energies (16 atoms, 30 k-points, bands at 1 k-point): 35 s on 16 vCPUs (Intel Xeon).", "Our DFT code, r²SCAN single point with band energies (16 atoms, 135 k-points, bands at 4 k-points): 22 s on 4 vCPUs (Intel Xeon).", "Our DFT code, r²SCAN DFPT Γ-point phonons, permittivity and Born charges with their ground state (16 atoms, 48 k-points, further k-points of its own for the field's response): 35 s on 16 vCPUs (AMD EPYC).", "pydefect, finite-size charge corrections, 18 runs: 2 to 3 s each on 4 vCPUs (AMD EPYC), summing to 45 s.", "Its runs, timed or not, include those on the perfect crystal, and any on an element, but not those behind its hull of competing phases."]}}